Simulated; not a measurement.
{"formula": "Y2RhSi2", "space_group": "P4/mbm", "property": "plasma frequency and Fermi velocity", "method": {"name": "r²SCAN", "program": "The DFT code and BoltzTraP2 26.3.1", "known_error": "In our tests on 28 metals, its plasma frequencies missed the measured ones by 13% in the median and were mostly too high, most of all in the magnets Fe and FeSn, at 1.7 and 2.6 times the measured."}, "notes": ["BoltzTraP2 interpolated the bands from 273 irreducible k-points. The sums over the Fermi surface are at 300 K, without spin–orbit coupling. The plasma frequency is Drude's, unscreened. All electrons are taken to have one mean free path λ, which isn't calculated. Correlations that make electrons heavier are left out."], "structure": {"cell": {"a": 6.562, "c": 4.441}, "sites": [["Y", "4g", 0.1749, 0.6749, 0], ["Rh", "2b", 0, 0, 0.5], ["Si", "4h", 0.3668, 0.8668, 0.5]], "relaxed_in": "r²SCAN", "starting_structure": "a calculated one from the Alexandria database"}, "values": {"plasma_frequency_eV": 3.13, "rms_fermi_velocity_1e5_m_per_s": 3.9, "resistivity_times_mean_free_path_1e-16_ohm_m2": 20.2, "lowest_plasma_frequency_eV": 3.11, "highest_plasma_frequency_eV": 3.13, "resistivity_times_mean_free_path_along_best_axis_1e-16_ohm_m2": 19.4, "resistivity_times_mean_free_path_along_worst_axis_1e-16_ohm_m2": 20.6}, "ground_state": {"method": "r²SCAN", "program": "dft", "energy_above_hull_meV_per_atom": 62, "magnetic_order": "none"}, "notes_on_the_results": {"notes": ["The plasma frequency is 3.13 eV in the ab plane and 3.11 along c, with a root mean square of 3.13. On their own k-mesh, these sums have 0.47 states per eV and atom at the Fermi level.", "The resistivity times λ is 20.6 × 10⁻¹⁶ Ω m² in the ab plane and 19.4 along c, with a harmonic mean of 20.2.", "The remaining notes are on the crystal's structure and ground state.", "The crystal lies 62 meV per atom above another structure of this formula, one from the Materials Project in space group C2/m."]}, "run_times": {"this_property": ["r²SCAN single point with band energies (10 atoms, 216 k-points, bands at 48 k-points): 14 s on 4 vCPUs (Intel Xeon).", "r²SCAN single point with band energies, 4 runs (10 atoms, 216 k-points): from 6 s to 9 s (both of those: bands at 320 k-points) on 16 vCPUs, summing to 32 s.", "BoltzTraP2, band interpolation and Boltzmann transport, 3 runs (10 atoms, 6 bands): from 2 s (48 irreducible k-points) to 3 s (273 irreducible k-points) on 4 vCPUs (Intel Xeon), summing to 7 s.", "Together these used 9.9 vCPU-minutes."]}}